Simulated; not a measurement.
{"formula": "YCu3S3", "space_group": "R-3", "property": "quasiparticle band gap", "method": {"name": "G₀W₀ from r²SCAN with the DFT code's correction for the incomplete basis, without phonons or spin–orbit coupling, but for the values that name the coupling", "program": "The DFT code, with the basis correction from", "known_error": "In our tests on 40 compounds of Cu, G₀W₀ from r²SCAN with the basis correction and the self-energy's diagonal alone missed 26 measured band gaps by 0.3 eV on average (by 14% in the median) and by 0.8 at worst, and was too wide in 6 and too narrow in 20. It lay from 0.19 eV below to 0.78 eV above the 14 measured optical gaps, which excitons can lower, and differed from them by 7% in the median. Spin–orbit coupling was included in those tests."}, "notes": ["For the gap with spin–orbit coupling, each band edge is moved as the coupling moves it in r²SCAN.", "Coordinates of k are in the reciprocal axes of the conventional cell."], "structure": {"cell": {"a": 6.658, "c": 19.115}, "sites": [["Y", "6c", 0, 0, 0.1665], ["Cu", "18f", 0.0001, 0.3389, 0.6237], ["S", "18f", -0.0002, 0.334, 0.0824]], "relaxed_in": "r²SCAN", "starting_structure": "a calculated one from the Materials Project"}, "values": {"band_gap_eV": 2.32, "gap_type": "indirect", "valence_top_at": "Γ", "conduction_bottom_at": "zone-boundary point k = (0.5, 0, 0.5)", "least_direct_gap_eV": 2.51, "least_direct_gap_at": "Γ", "numerical_error_eV": 0.25, "quasiparticle_weight_at_valence_top": 0.73, "quasiparticle_weight_at_conduction_bottom": 0.77, "gap_between_the_same_states_in_r²SCAN_eV": 1.51, "gap_between_the_same_states_with_bare_exchange_eV": 9.9, "band_gap_with_spin_orbit_eV": 2.31, "least_direct_gap_with_spin_orbit_eV": 2.5}, "measured": ["Measured on Cu3YS3 (trigonal, P-3): band gap 1.78 eV (conductivity)."], "ground_state": {"method": "r²SCAN", "program": "dft", "energy_above_hull_meV_per_atom": 0, "band_gap_eV": 1.51, "magnetic_order": "none"}, "notes_on_the_results": {"notes": ["On 32 k-points, with the screening and the empty bands cut off at 100 eV, G₀W₀'s gap is an unconverged 1.91 eV between the final edge states. Extrapolating the mesh, from 16 and 32 points, changes that by 0.00 eV. The DFT code's own correction for the incomplete basis, taken from two further runs on that finer mesh, one without it and one with it and with the program's own choice of bands and screening cutoff, changes it by +0.42 eV. The numerical error is about ±0.25 eV, mostly from the basis. The basis's share of that error isn't measured for this crystal, but is taken as 40% of the correction, and at least 0.25 eV.", "The compact d levels of Cu converge very slowly with the basis in GW, so where they form a band edge, the gap rests on the DFT code's correction for that basis, and may be off by a few tenths of an eV.", "Spin–orbit coupling changes r²SCAN's gap by under 0.02 eV.", "As is usual, this G₀W₀ takes only the self-energy's diagonal, and linearises the quasiparticle equation. The weights Z are from the runs without the basis correction.", "The DFT code gives the quasiparticle levels and their correction for the basis, and our own scripts extrapolate them in k-points and interpolate them onto a denser mesh of k-points.", "The remaining notes are on the crystal's structure and ground state.", "An estimate puts this formula's other structure higher. It rests on a stored DFT result in the DFT code's r²SCAN+rVV10, shifted by a fit to the scale of the DFT code's r²SCAN. Only the shift depends on a structure that a learned potential relaxed."]}, "run_times": {"this_property": ["G₀W₀@r²SCAN quasiparticle energies with their ground state (14 atoms, 16 k-points, 641 bands, 100 eV screening cutoff): 23 s on 4 vCPUs (Intel Xeon).", "G₀W₀@r²SCAN quasiparticle energies with their ground state (14 atoms, 32 k-points, 641 bands, 100 eV screening cutoff): 25 s on 16 vCPUs (Intel Xeon).", "r²SCAN single point with band energies (14 atoms, 50 k-points, bands at 4 k-points): 11 s on 4 vCPUs (Intel Xeon).", "G₀W₀@r²SCAN quasiparticle energies without the basis correction, with their ground state (14 atoms, 32 k-points, 641 bands, 100 eV screening cutoff): 48 s on 4 vCPUs (Intel Xeon).", "G₀W₀@r²SCAN quasiparticle energies with the basis correction, with their ground state (14 atoms, 32 k-points, 422 bands, 100 eV screening cutoff): 59 s on 4 vCPUs (Intel Xeon).", "r²SCAN+SOC single point with band energies (14 atoms, 50 k-points, with a search for the band edges over many further k-points): 22 s on 16 vCPUs (AMD EPYC).", "Together these used 22 vCPU-minutes."]}}